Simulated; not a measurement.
{"formula": "PtS", "space_group": "P4_2/mmc", "property": "band gap", "method": {"name": "HSE06, without phonons or spin–orbit coupling, but for the values that name the coupling", "program": "dft", "known_error": "In our tests on nine compounds of Pd, Pt or Ir without moments, none an oxide, fluoride or chloride, HSE06 missed the measured gap by 0.3 eV on average, either way."}, "notes": ["HSE06's band edges were sought on its k-mesh, at points where the ground state's bands lie at or near their edges, and where its own levels pointed to a narrower gap. So a place that symmetry doesn't fix is usually taken from those bands, and is only rough.", "The change that spin–orbit coupling makes to the gap is from HSE06 made self-consistent with it.", "Coordinates of k are in the reciprocal axes of the conventional cell."], "caution": "The crystal's structure or ground state is in some doubt; see the notes after the results.", "structure": {"cell": {"a": 3.495, "c": 6.112}, "sites": [["Pt", "2c", 0, 0.5, 0], ["S", "2e", 0, 0, 0.25]], "relaxed_in": "r²SCAN", "starting_structure": "a measured one from the Crystallography Open Database"}, "values": {"band_gap_eV": 1.66, "gap_type": "indirect", "valence_top_at": "M", "conduction_bottom_at": "near k = (0.26, 0, 0.5)", "least_direct_gap_eV": 1.76, "least_direct_gap_at": "M", "band_gap_with_spin_orbit_eV": 1.48, "least_direct_gap_with_spin_orbit_eV": 1.66}, "measured": ["The measured optical gap is 1.4 eV, at an unstated temperature, by diffuse reflectance, taken here to be of the form with space group P4_2/mmc (quoted by Nguyen-Manh et al., Molecular Simulation, 1999).", "A measured optical gap includes the effect of vibrations, which usually narrow it, by as much as 1 eV in the widest gaps. The exciton's binding lowers it too, and only some calculations include that. It can lie above a calculated one where the gap is indirect or forbidden, or where it is read from a Tauc plot, which depends on the kind of transition that is assumed.", "Measured: band gap 0.64 eV (tetragonal, B17, polycrystal, thermal gap, p-type).", "Measured: band gap 1.4 eV (powder, diffuse reflectance).", "Measured: optical gap 0.8 eV (300 K, direct).", "Measured: optical gap 0.8 eV (298 K).", "Measured: optical gap 0.8 eV (tetragonal, B17, polycrystal)."], "ground_state": {"method": "r²SCAN", "program": "dft", "energy_above_hull_meV_per_atom": 0, "band_gap_eV": 0.79, "band_gap_with_spin_orbit_eV": 0.7, "magnetic_order": "none"}, "notes_on_the_results": {"notes": ["The remaining notes are on the crystal's structure and ground state.", "Learned potentials relaxed some other structures of this formula and put them higher, and DFT didn't calculate them, so one may still be lower."]}, "run_times": {"this_property": ["HSE06 single point with band energies, 2 runs (4 atoms, bands at 2 k-points): 6 s (75 k-points) and 12 s (216 k-points) on 16 vCPUs (AMD EPYC).", "HSE06+SOC single point with band energies (4 atoms, 75 k-points, bands at 2 k-points): 42 s on 16 vCPUs (Intel Xeon).", "Together these used 16 vCPU-minutes."]}}